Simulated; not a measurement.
{"material": "P4mm BaTiO₃(100), distorted by relaxation, on P-6m2 WC(10-10)", "what": "A dielectric film's permittivity, and the inverse capacitance of its ideal interface, calculated in r²SCAN+rVV10", "check_against_measurements": "The interface capacitance from this method failed its check against measurements, so it is only an ideal, abrupt interface's and shouldn't be taken for a real device's. On six measured capacitors it did worse than guessing, being about 60 m²/F too low for two of amorphous Al₂O₃, for which sapphire stood in, and from 7 too low to 9 too high for the others. The permittivities were far better than guessing, but also missed the bars that were set beforehand: the static one through a few crystals with soft modes, and the electronic one narrowly.", "cell": {"method": "Both lattices are from r²SCAN+rVV10 in VASP, and the electrode is strained to fit the film. This is the pair's smallest fit, whose faces needn't be those that would grow. The learned potential PET-MAD, with D3's dispersion, relaxed 32 placings and chose the endings and how the two lie. r²SCAN+rVV10 in our DFT code then relaxed the stack to 0.01 eV/Å, within any symmetry that it nearly had, and with the electrode's last 3 Å held where that potential left it. The DFT runs have no spin. It wasn't searched for unstable modes, and nothing tests whether the two would react.", "film": {"bulk_lattice_lengths_A": [3.976, 3.976, 4.038], "atoms": 30, "thickness_between_outer_atoms_A": 21.9, "plane_at_the_interface_before_relaxing": "1 Ti and 2 O"}, "electrode": {"bulk_lattice_lengths_A": [2.905, 2.905, 2.833], "atoms": 16, "thickness_between_outer_atoms_A": 8.2, "plane_at_the_interface_before_relaxing": "2 C", "strain_in_the_plane": "+0.2% and −2.7%"}, "shortest_distance_across": "2.07 Å, from the electrode's C to the film's Ti"}, "warnings": ["Some of these results are doubtful; see the notes after them."], "definitions": "The permittivity is along the film's normal. For a film of thickness t, 1/C per area is t/(ε ε₀) plus this one interface's inverse capacitance, and a capacitor's other interface adds its own. t counts from where the film would begin if all its atoms had the density of its middle, and each Å by which that plane is moved into the film adds 11.29/ε m²/F. A negative value only means that the film acts thinner than t. The added oxide thickness is the same quantity in Å of SiO₂. The electrode's imperfect screening is included. A small part of that, the Fermi level's rise within its bands, was worked out from its levels outside the program. Here t counts from 0.82 Å above the electrode's highest atom. Our DFT code's own output counts t from the input's dielectric_boundary, midway between the two sides, and lacks that small part, so it prints another value.", "with_relaxed_ions": {"method": "r²SCAN+rVV10, on 7×7 k-points with 0.15 eV of Gaussian smearing. A charged sheet over the film draws in 3×10¹² electrons per cm², and the values come from a straight line through the potential's change in the film. The ions relax in its field, at 0 K, with the film free along its normal and in shear but clamped in its plane. Constant forces cancel those that the first relaxation left.", "program": "Our DFT code (PAW, 500 eV)", "known_error": "The permittivity was a median of 4% from measurements at room temperature, on 39 crystals, but four of the five measured above 30 came out 18 to 110% too high. The inverse capacitance failed its check, and in trials on about 40 stacks a thicker film, a tighter relaxation or an electrode's finer k-mesh moved it by up to 0.8 m²/F, but for one that then fell into another structure.", "warnings": ["Some of these results are doubtful; see the notes after them."], "why_null": "The field in the film is too small, or of the wrong sign, to give a permittivity. The bulk crystal is unstable at 0 K in this functional, so the static permittivity depends on how the film has distorted.", "errors_from_the_lines_bend_and_any_leak_alone": {"permittivity": 50.0, "inverse_capacitance_m2_per_F": 0.3}, "static_permittivity": null, "inverse_interface_capacitance_m2_per_F": null, "added_oxide_thickness_A": null, "notes_on_the_results": {"warnings": ["The gate stack's results may be inaccurate because the permittivity varies by 31.1% near the middle of the film. Use a thicker film of one material.", "The film's permittivity is -166, but a stable dielectric's is at least 1. Check that the film's structure is stable, and that none of its atoms are conducting."]}}, "with_frozen_ions": {"method": "r²SCAN+rVV10, on 7×7 k-points with 0.15 eV of Gaussian smearing. A charged sheet over the film draws in 3×10¹² electrons per cm², and the values come from a straight line through the potential's change in the film. The ions are frozen.", "program": "Our DFT code (PAW, 500 eV)", "known_error": "The permittivity was 5% too high on average, against 36 measured crystals. This inverse capacitance wasn't compared with measurements. A k-mesh twice as fine moved it by up to 0.3 m²/F on ten electrodes. VASP repeated it within 0.5 on five of the six stacks that had a value in both codes.", "errors_from_the_lines_bend_and_any_leak_alone": {"permittivity": 0.02, "inverse_capacitance_m2_per_F": 0.07}, "electronic_permittivity": 5.77, "inverse_interface_capacitance_m2_per_F": -0.4, "added_oxide_thickness_A": -0.1}, "bulk_crystal": {"method": "The dielectric response of the film's bulk crystal in r²SCAN+rVV10, along the film's normal, at 0 K and in a fixed cell", "program": "our DFT code", "known_error": "Against measurements, the electronic value was 5% too high on average (41 crystals). The static one was a median of 5% off (43), but up to 60% too high where a mode is soft, and over three times too high in rutile.", "why_null": "The crystal has an unstable mode at 0 K, and so no static permittivity.", "pressure_at_this_lattice_GPa": 0.0, "static_permittivity": null, "electronic_permittivity": 5.81}, "structure": {"about": "As relaxed above. The first 30 atoms are the film's.", "cell_in_the_plane_A": [[3.976, 0.0], [0.0, 4.038]], "symbols": "Ba O Ti O O Ba O Ti O O Ba O Ti O O Ba O Ti O O Ba O Ti O O Ba O Ti O O W C W C W C W C W C W C W C W C", "positions_A": "0.01 0.02 37.96; 1.99 1.98 38.01; 2.00 2.08 36.12; 1.99 3.98 36.10; 3.98 1.99 36.10; 0.02 0.02 34.06; 1.99 1.98 34.08; 2.04 2.10 32.10; 1.98 3.95 32.10; -0.02 1.98 32.10; 0.00 0.02 30.10; 2.00 1.97 30.11; 1.94 2.10 28.12; 2.00 3.95 28.12; 0.04 1.98 28.12; -0.02 0.02 26.13; 2.01 1.97 26.13; 1.93 2.10 24.15; 2.00 3.95 24.15; 0.04 1.98 24.15; -0.02 0.02 22.16; 2.01 1.97 22.16; 1.93 2.10 20.18; 2.00 3.95 20.17; 0.05 1.97 20.17; 3.95 0.03 18.15; 2.02 1.96 18.20; 1.89 2.13 16.24; 2.01 3.96 16.14; 0.04 1.97 16.14; 1.06 0.91 6.00; 3.05 0.90 6.76; 0.07 1.91 8.46; 0.07 3.93 9.31; 1.06 0.91 11.00; 3.05 0.91 11.83; 0.07 1.91 13.57; 0.07 3.93 14.08; 3.05 2.92 6.00; 1.06 2.92 6.76; 2.06 3.93 8.46; 2.06 1.91 9.31; 3.05 2.92 11.00; 1.07 2.92 11.83; 2.06 3.93 13.56; 2.06 1.91 14.18"}, "notes_on_the_results": {"warnings": ["In the film's middle, bonds have changed by 0.04 Å rms and the spacing by −0.0%. So it is no longer quite the named crystal."]}, "run_times": ["structure search with the learned potential PET-MAD and D3 (46 atoms): 140 s on 16 vCPUs (AMD EPYC).", "r²SCAN+rVV10 relaxation of the stack in our DFT code (46 atoms): 286 s on 16 vCPUs (AMD EPYC).", "r²SCAN+rVV10 gating of the stack with frozen ions in our DFT code (46 atoms): 239 s on 16 vCPUs (AMD EPYC).", "r²SCAN+rVV10 gating of the stack with relaxed ions in our DFT code (46 atoms): 970 s on 16 vCPUs (AMD EPYC).", "r²SCAN+rVV10 dielectric response of the bulk crystal in our DFT code (5 atoms): 34 s on 16 vCPUs (AMD EPYC)."]}